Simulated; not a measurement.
{"formula": "Ti4InSiC2", "space_group": "P-6m2", "property": "relaxed structure and formation energy", "method": {"name": "r²SCAN", "program": "dft", "known_error": "On alloys and other crystals with few anions or none in our tests, it missed measured formation enthalpies by 0.05 eV per atom and volumes by 1.5% on average. Its competing phases and elements may have used any of our builds. Put on one zero, their energies agreed within 0.13 meV per atom in nine of ten, but about one magnetic run in fifty ended in another state."}, "notes": ["A learned potential took the relaxation's first steps, and DFT finished it. No distortion of lower symmetry was looked for, except any that an order of spins or orbitals brings, so the crystal may be unstable against one.", "The hull is built from a list of measured and predicted phases of these elements, in the same method. Most of those were relaxed by a learned potential and then loosely by DFT, which in a few left the potential's cell as it was.", "In our tests the cohesive energies of 22 transition metals missed by 0.4 eV per atom on average, and a compound carries its elements' errors in proportion.", "The states at the Fermi level are averaged over about 0.1 eV.", "A label such as Ti1 counts that element's sites, in the structure's order.", "Our list of phases has no other structure of this formula, so none was compared."], "structure": {"cell": {"a": 3.094, "c": 13.446}, "sites": [["Ti", "2g", 0, 0, 0.3504], ["Ti", "2h", "1/3", "2/3", 0.1807], ["In", "1a", 0, 0, 0], ["Si", "1d", "1/3", "2/3", 0.5], ["C", "2i", "2/3", "1/3", 0.2628]], "relaxed_in": "r²SCAN", "before_relaxation": {"source": "a calculated one from the Open Quantum Materials Database", "space_group": "P-6m2", "cell": {"a": 3.1, "c": 13.492}, "sites": [["Ti", "2g", 0, 0, 0.3504], ["Ti", "2h", "1/3", "2/3", 0.1804], ["In", "1a", 0, 0, 0], ["Si", "1d", "1/3", "2/3", 0.5], ["C", "2i", "2/3", "1/3", 0.263]]}}, "values": {"formation_energy_eV_per_atom": -0.821, "energy_above_hull_meV_per_atom": 44, "cohesive_energy_eV_per_atom": 5.95, "band_gap_eV": 0.0, "states_at_fermi_level_per_eV_per_atom": 0.37, "unenhanced_sommerfeld_coefficient_mJ_per_K2_per_mol_of_atoms": 0.88, "density_g_per_cm3": 5.34, "volume_Å3_per_atom": 13.93, "magnetic_order": "none", "dimensions_of_bonding": 3, "is_polar": false, "nearest_neighbours_Å": {"Ti–C": 2.1, "Ti–Si": 2.69, "Ti–In": 3.02}, "neighbours": {"Ti1": "3 C at 2.14 Å, 3 Si at 2.69 Å and 9 Ti (3 at 2.90 and 6 at 3.09 Å)", "Ti2": "3 C at 2.10 Å, 9 Ti (3 at 2.90 and 6 at 3.09 Å) and 3 In at 3.02 Å", "In": "6 Ti at 3.02 Å and 6 In at 3.09 Å [anticuboctahedron]", "Si": "6 Ti at 2.69 Å [distorted trigonal prism]", "C": "6 Ti (3 at 2.10 and 3 at 2.14 Å) [CTi₆ octahedron, angles 86 to 95°]"}, "shortest_distances_of_other_pairs_Å": {"Si–Si": 3.09}, "lowest_mixture_of_other_formulas": [{"formula": "Ti3InC2", "space_group": "P6_3/mmc", "share_of_atoms": 0.75, "formation_energy_eV_per_atom": -0.887, "structure_is_by_analogy": true}, {"formula": "TiSi", "space_group": "Pnma", "share_of_atoms": 0.25, "formation_energy_eV_per_atom": -0.796, "structure_is_from": "the Materials Project"}], "energy_above_that_mixture_meV_per_atom": 44}, "notes_on_the_results": {"notes": ["Through its 3 C, each Ti shares edges with 3 Ti, and corners with 9 Ti (Ti–C–Ti 93 to 178°). That count leaves out In and Si.", "The formation energy is relative to ω-Ti (lower in r²SCAN than its usual form), tetragonal In, diamond Si and graphite.", "No lower state came from starting with parallel spins."]}, "run_times": {"relaxation_and_ground_state": ["The learned potential PET-MAD, first guess at the structure, which DFT may not use (8 atoms): 14 s on 4 vCPUs (AMD EPYC).", "r²SCAN single point, 5 runs (8 atoms): from 6 s (363 k-points, light settings) to 15 s (128 k-points, spin-polarised) on 4 vCPUs (Intel Xeon), summing to 54 s.", "r²SCAN relaxation (8 atoms, 432 k-points, 5 steps): 19 s on 4 vCPUs (Intel Xeon).", "r²SCAN single point with band energies (8 atoms, 507 k-points, bands at 164 k-points): 30 s on 4 vCPUs (Intel Xeon).", "Together these used 7.8 vCPU-minutes."]}}